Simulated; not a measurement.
{"material": "IrTe₂ on SiGe(110)", "family": "metallic compounds on silicon and germanium", "design": {"semiconductor": "SiGe", "face": "(110)", "contact": "IrTe2"}, "name": "IrTe₂ on SiGe(110)", "semiconductor": "SiGe", "semiconductor_face": "(110)", "contact": "IrTe2", "contact_structure": "relaxed from COD 9009106", "contact_space_group": "P-3m1", "spin": "none, so any magnetic order is left out", "terminating_element": null, "segregated_element": null, "method": "Periodic cells of alternating semiconductor and contact, each with two interfaces and its own orientation of the contact, which takes the strain. The learned potential PET-MAD chose each cell's endings and arrangement. Our DFT code then relaxed all but the semiconductor's middle in r²SCAN (PAW, 480 eV). A barrier joins r²SCAN's Fermi level to the bulk's HSE06 band edges through the electrostatic potential in that middle, with spin–orbit coupling in the valence edge. It and the interface energy are means of the cell's two interfaces. The interface energy is against the bulk semiconductor and the strained contact, whose strain energy is the learned potential's, at the chemical potentials given, which are in the middle of any range that is left free, and against the pure element for any added atoms. That with no reservoir has each cell at the potentials that favour it least, of those that the two crystals allow. A relaxation has settled once its forces are under 0.12 eV/Å and the next step promises under 0.03 eV, or once they are under 0.35 eV/Å and two steps have gained under 0.03 eV.", "check_against_measurements": {"summary": "This method failed its comparison with measurements on such contacts. Against published barriers of 12 compound contacts on Si and Ge, half of them sputtered nitrides and most with one reading, it was 0.30 eV off (root mean square). The difference between two contacts was 0.36 eV off, which is worse than the 0.26 eV of predicting none, and had the right sign in only 7 of 18 pairs that differ by 0.2 eV or more. Three of the nitrides, including the worst miss, had an amorphous layer at the interface, which the calculation lacks, but it fails without them too. SiGe and interface energies are unchecked. So these values are this method's, and aren't known to be a real contact's.", "properties": {}}, "notes": ["with one cell, the barrier is that of the arrangement found, and another search could give a different one", "every interface is clean and at 0 K; the search lets the outer 3 to 4 Å of each crystal mix, which for a reactive metal can take up most or all of the contact, as that may be only 11 Å thick", "the search is short and can miss the lowest arrangement, and the barriers have no image lowering or band bending", "the k-mesh is shifted to leave out the zone's centre, so states at a band's very edge aren't sampled; a negative barrier means that the Fermi level lies in the band, and its size is rough", "VASP supplied the band edges' small steps from the k-mesh to the true extrema, and the spin–orbit shift", "SiGe is an ordered crystal, which stands for the alloy with equal parts"], "electron_barrier_eV": 0.84, "hole_barrier_eV": 0.2, "hse06_band_gap_eV": 1.03, "interface_energy_J_per_m2": 0.27, "interface_energy_with_no_reservoir_J_per_m2": 0.27, "values_are": "means over the cells", "cells_without_a_result": 0, "barrier_standard_error_eV": 0.14, "barrier_standard_error_is": "from the 0.14 eV by which such a contact's cells usually scatter", "chemical_potentials_against_the_elements_eV": {"Si": 0.01, "Ge": 0.01, "Ir": -0.47, "Te": -0.23}, "cells": [{"contact_face": "(10-10)", "contact_strains_percent": [-0.0, -0.9], "area_angstrom2": 43.5, "formula": "Ge28Ir8Si28Te16", "electron_barrier_eV": 0.84, "hole_barrier_eV": 0.2, "interface_energy_J_per_m2": 0.27, "k_mesh": [4, 4, 1], "largest_force_eV_per_angstrom": 0.114, "relaxation_settled": true, "thickest_mixed_layer_angstrom": 0.0, "contact_atoms": 24, "contact_atoms_over_3.6_angstrom_from_the_semiconductors": 16, "structure_from_the_learned_potential": {"lattice_angstrom": [[3.921, 5.545, 0.0], [-3.921, 5.545, 0.0], [1.921, -0.249, 41.149]], "species": ["Te", "Te", "Ir", "Ir", "Te", "Te", "Ge", "Ge", "Si", "Si", "Si", "Si", "Ge", "Ge", "Ge", "Ge", "Si", "Si", "Si", "Si", "Ge", "Ge", "Si", "Si", "Ge", "Ge", "Si", "Si", "Ge", "Ge", "Si", "Si", "Ge", "Ge", "Si", "Si", "Ge", "Ge", "Si", "Si", "Ge", "Ge", "Si", "Si", "Ge", "Ge", "Si", "Si", "Ge", "Ge", "Ge", "Ge", "Si", "Si", "Si", "Si", "Ge", "Ge", "Ge", "Ge", "Si", "Si", "Te", "Te", "Ir", "Ir", "Te", "Te", "Te", "Te", "Ir", "Ir", "Te", "Te", "Te", "Te", "Ir", "Ir", "Te", "Te"], "cartesian_positions_angstrom": [[0.017, 6.731, -17.386], [0.016, 1.186, -17.386], [-1.946, 8.106, -16.224], [1.975, 8.106, -16.224], [0.015, 4.141, -15.601], [0.015, 9.686, -15.601], [1.972, 7.006, -13.958], [-1.948, 7.007, -13.958], [0.01, 5.645, -13.55], [0.011, 0.1, -13.549], [1.969, 8.3, -11.874], [-1.952, 8.3, -11.874], [0.01, 9.686, -11.708], [0.01, 4.141, -11.708], [-1.953, 6.941, -9.861], [1.968, 6.941, -9.861], [0.006, 11.095, -9.779], [0.006, 5.55, -9.779], [1.964, 8.315, -7.875], [-1.956, 8.315, -7.874], [0.006, 4.161, -7.828], [0.005, 9.706, -7.828], [-3.919, 5.549, -5.876], [0.002, 5.549, -5.876], [-1.957, 6.937, -5.896], [1.964, 6.938, -5.896], [-1.96, 8.317, -3.921], [-1.96, 2.772, -3.921], [0.0, 9.703, -3.921], [0.0, 4.158, -3.921], [0.0, 0.0, -1.96], [0.0, 5.545, -1.96], [-1.96, 6.931, -1.96], [1.96, 6.931, -1.96], [-1.96, 8.317, 0.0], [-1.96, 2.772, 0.0], [0.0, 9.703, 0.0], [0.0, 4.158, 0.0], [-3.921, 5.545, 1.96], [0.0, 5.545, 1.96], [-1.96, 6.931, 1.96], [1.96, 6.931, 1.96], [1.96, 2.772, 3.921], [-1.96, 2.772, 3.921], [0.0, 9.703, 3.921], [0.0, 4.158, 3.921], [-3.924, 5.551, 5.867], [-0.004, 5.551, 5.867], [-1.962, 6.94, 5.907], [1.958, 6.94, 5.907], [-0.004, 4.161, 7.812], [-0.004, 9.705, 7.812], [1.955, 8.309, 7.902], [-1.966, 8.309, 7.902], [-0.008, 11.12, 9.74], [-0.008, 5.576, 9.74], [1.954, 6.958, 9.92], [-1.967, 6.958, 9.92], [-0.007, 9.592, 11.54], [-0.007, 4.048, 11.54], [1.953, 8.255, 12.033], [-1.968, 8.255, 12.033], [-0.007, 5.663, 13.608], [-0.007, 0.118, 13.608], [-1.968, 7.247, 14.179], [1.953, 7.247, 14.179], [-0.007, 3.056, 15.381], [-0.007, 8.6, 15.381], [1.956, 6.07, 16.777], [-1.965, 6.07, 16.777], [-0.004, 1.955, 17.86], [-0.004, 7.499, 17.86], [1.955, 3.37, 18.953], [-1.965, 3.37, 18.953], [-0.018, 6.168, 20.185], [-0.018, 0.623, 20.185], [1.942, 7.58, 21.282], [-1.979, 7.58, 21.282], [-0.02, 3.45, 22.39], [-0.02, 8.994, 22.39]]}, "structure_relaxed_in_r2scan": {"lattice_angstrom": [[3.921, 5.545, 0.0], [-3.921, 5.545, 0.0], [1.938, -0.034, 41.08]], "species": ["Te", "Te", "Ir", "Ir", "Te", "Te", "Ge", "Ge", "Si", "Si", "Si", "Si", "Ge", "Ge", "Ge", "Ge", "Si", "Si", "Si", "Si", "Ge", "Ge", "Si", "Si", "Ge", "Ge", "Si", "Si", "Ge", "Ge", "Si", "Si", "Ge", "Ge", "Si", "Si", "Ge", "Ge", "Si", "Si", "Ge", "Ge", "Si", "Si", "Ge", "Ge", "Si", "Si", "Ge", "Ge", "Ge", "Ge", "Si", "Si", "Si", "Si", "Ge", "Ge", "Ge", "Ge", "Si", "Si", "Te", "Te", "Ir", "Ir", "Te", "Te", "Te", "Te", "Ir", "Ir", "Te", "Te", "Te", "Te", "Ir", "Ir", "Te", "Te"], "cartesian_positions_angstrom": [[0.01, 6.705, -17.315], [0.01, 1.16, -17.315], [-1.95, 8.129, -16.213], [1.971, 8.129, -16.213], [0.011, 4.146, -15.558], [0.011, 9.69, -15.558], [1.97, 7.033, -13.93], [-1.951, 7.033, -13.93], [0.009, 5.684, -13.522], [0.009, 0.139, -13.522], [1.968, 8.31, -11.85], [-1.952, 8.31, -11.85], [0.008, 9.687, -11.699], [0.008, 4.142, -11.699], [-1.955, 6.945, -9.854], [1.966, 6.945, -9.854], [0.006, 11.098, -9.777], [0.006, 5.554, -9.777], [1.964, 8.317, -7.869], [-1.957, 8.317, -7.869], [0.004, 4.165, -7.832], [0.004, 9.71, -7.832], [-3.918, 5.544, -5.875], [0.002, 5.544, -5.875], [-1.958, 6.939, -5.894], [1.962, 6.939, -5.894], [-1.96, 8.317, -3.921], [-1.96, 2.772, -3.921], [0.0, 9.703, -3.921], [0.0, 4.158, -3.921], [0.0, 0.0, -1.96], [0.0, 5.545, -1.96], [-1.96, 6.931, -1.96], [1.96, 6.931, -1.96], [-1.96, 8.317, 0.0], [-1.96, 2.772, 0.0], [0.0, 9.703, 0.0], [0.0, 4.158, 0.0], [-3.921, 5.545, 1.96], [0.0, 5.545, 1.96], [-1.96, 6.931, 1.96], [1.96, 6.931, 1.96], [1.96, 2.772, 3.921], [-1.96, 2.772, 3.921], [0.0, 9.703, 3.921], [0.0, 4.158, 3.921], [-3.922, 5.542, 5.87], [-0.001, 5.542, 5.87], [-1.962, 6.936, 5.903], [1.959, 6.936, 5.903], [-0.002, 4.146, 7.809], [-0.002, 9.691, 7.809], [1.958, 8.298, 7.898], [-1.962, 8.298, 7.898], [-0.003, 11.095, 9.733], [-0.003, 5.55, 9.733], [1.957, 6.931, 9.905], [-1.964, 6.931, 9.905], [-0.005, 9.515, 11.515], [-0.005, 3.97, 11.515], [1.956, 8.197, 12.01], [-1.965, 8.197, 12.01], [-0.006, 5.613, 13.567], [-0.006, 0.068, 13.567], [-1.966, 7.182, 14.191], [1.954, 7.182, 14.191], [-0.005, 3.04, 15.342], [-0.005, 8.584, 15.342], [1.95, 6.047, 16.771], [-1.971, 6.047, 16.771], [-0.01, 1.949, 17.829], [-0.01, 7.494, 17.829], [1.95, 3.379, 18.874], [-1.97, 3.379, 18.874], [-0.011, 6.26, 20.216], [-0.011, 0.715, 20.216], [1.949, 7.687, 21.267], [-1.972, 7.687, 21.267], [-0.011, 3.606, 22.312], [-0.011, 9.15, 22.312]]}}], "run_times": ["structure search with the learned potential PET-MAD, 2 runs (80 to 113 atoms): 422 to 751 s each on 16 vCPUs (AMD EPYC).", "r²SCAN relaxation in our DFT code (80 atoms): 59 s on 16 vCPUs (AMD EPYC).", "r²SCAN single point in our DFT code (80 atoms): 148 s on 16 vCPUs (AMD EPYC)."]}